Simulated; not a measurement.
{"film": "amorphous In–Ga–Zn oxide (In:Ga:Zn = 3:2:1)", "defect": "one added H", "method": "Plane-wave PAW DFT in VASP 6.6.1, with the potentials In_d, Ga_d_GW, Zn, O and H, at 450 eV, in a periodic amorphous cell of about 72 metal atoms, made self-consistent at the one k-point (¼, ¼, ¼). Each run begins with a rough one in PBEsol, which in a charged cell gives a BRMIX warning, as it starts from neutral atoms. Every run is a single point at a structure that r²SCAN relaxed in our DFT code, in a cell that a learned potential had quenched. A defect's structure is a minimum from a search about one site. It needn't be the lowest there, nor its charge the stable one. The cell has one defect for about 100 O, and a uniform background cancels any charge. Its O are matched to the perfect film's by the least movement, which also names any vacant site, and a distance from the defect is from the nearest of that site and its H. The O K edge is the absorption of X-rays by one O's 1s electron, in the dipole approximation, as the mean of three polarisations. The cell is made self-consistent, without spin, with a whole 1s electron or half of one taken from that O and from the cell, in the meta-GGA r²SCAN or LAK. With that density held, the empty levels are found at four special k-points. A line's energy is its level, plus the cost in total energy of the whole hole in the same functional, plus one constant for each method, which puts crystalline ZnO's highest peak at 537.6 eV, the median of seven published spectra, which span 1.1 eV. Lines are Gaussians, 1 eV wide at half height, and there are no vibrations or excitations of a second electron. Everything is for 528 to 548 eV. The edge is where the cross-section first reaches 0.25 Mb, the mean energy is weighted by it, and a peak is a maximum that stands out by 3% of the highest. An initial-state shift is the depth of r²SCAN's 1s level with no hole, less the mean in the perfect cell. For that, the levels of the half of the atoms that lie furthest from the defect are aligned with the perfect cell's. The O is the hydroxyl's, or at a vacancy the one within 4 Å whose level the vacancy changes most, up or down. It's compared with the O at the same site of the perfect film. A film's spectrum would be the mean over all its O. The initial-state shifts aren't corrected for the charged defect's periodic images or background. In, Ga and Zn count as bonded to O within 2.65, 2.35 and 2.5 Å, and to H within 2.45, 2.2 and 2.25, and H to O within 1.3.", "film's_making": "The film is modelled by 8 cubic, periodic and stoichiometric cells of 174 atoms, with no surface and no hydrogen of their own. A learned potential cooled each from a melt, at 10 K/ps from 1,900 to 700 K, at no pressure. r²SCAN relaxed the cells to zero pressure, though a cube keeps a shear stress of about 1 GPa, and aged them: it put a vacancy (neutral, and +2) or a proton at each O, or a hydride beside each metal atom, relaxed, undid that and relaxed again, and kept any form that was over 0.04 eV lower with no O–O or metal–metal bond. A wider search can still find lower ones. A sputtered or ALD film isn't made so, and its structure may differ.", "known_errors": "At three sites in r²SCAN with a whole hole, a 3×3×3 mesh in place of the four k-points changed the cross-section by 1% on average, and moved the edge and peaks by at most 0.1 eV, though a faint peak can come or go. No larger cell was tried, and no second code has repeated a spectrum.", "lab_check": "Six measured peaks of crystalline β-Ga₂O₃, In₂O₃ and Mg(OH)₂ were compared with our nearest ones. On the scale that we had fixed beforehand, from the highest peaks of ZnO and MgO, r²SCAN's with a whole hole were 1.0 eV off on average, or 30% of the peaks' spacing, which misses our bar of 15%. That matched different peaks of MgO, so after seeing the spectra we set the scale here on ZnO alone. On it the miss is 0.5 eV (15%) with a whole hole in either functional, which is no fresh test. Half a hole does as well on the oxides, but gives no separate first peak in the hydroxide. The heights weren't checked, and we found no measured spectrum of a film like these or of a defect.", "series": "O K edges: added H atoms in amorphous In–Ga–Zn oxide (In:Ga:Zn = 3:2:1)", "cell": {"name": "cell 6, site 118", "atoms_with_no_defect": "In36 Ga24 Zn12 O102", "side_Å": 13.09, "film's_density_g/cm³": 6.15}, "charge": "+1", "hydrogen_is": "a hydroxyl", "atoms_within_4_Å_of_the_defect_or_described_below,_by_their_numbers_in_this_cell,_xyz_in_Å": "H 174: 0.00 0.00 0.00; O 92: 0.62 0.49 -0.56; O 145: 0.71 -1.23 1.48; Zn 62: -0.26 2.26 -0.08; O 157: -1.91 1.31 0.28; In 14: 2.35 -0.44 0.50; O 120: 0.43 -2.13 -1.43; In 31: -0.56 -2.53 0.40; In 32: 0.31 -0.29 -2.63; O 100: -2.03 -0.64 -2.30; In 27: -0.15 -1.01 3.35; O 118: 0.25 2.96 -1.91; O 134: 1.03 3.26 0.92; Ga 56: -2.59 1.44 2.01; In 21: -3.22 0.95 -1.26; O 99: 2.20 0.79 -2.80; O 146: 3.21 -1.39 -1.13; O 132: -1.60 -2.35 2.42; O 109: 3.30 1.19 1.36; O 151: -1.87 0.31 3.38; O 97: -2.56 -3.02 -0.26", "O": "atom 92", "is": "a hydroxyl's O", "neighbours_(and_how_many_O_each_metal_has)": "Zn at 2.03 Å (4 O), In at 2.23 Å (5 O), In at 2.24 Å (6 O); H at 0.969 Å", "from_the_defect_Å": 0.97, "in_the_perfect_film": "Zn at 1.90 Å (4 O), In at 2.08 Å (5 O), In at 2.10 Å (6 O)", "moved_from_there_Å": 0.2, "initial-state_shift_in_r²SCAN_eV": 0.88, "of_which_the_change_from_the_perfect_film_eV": 1.68, "absorption_in_the_perfect_film": {"cross-section_in_Mb_at_every_0.5_eV_from_528_eV": {"r²SCAN, whole hole": "0.00 0.00 0.00 0.01 0.03 0.08 0.23 0.48 0.74 0.86 0.76 0.60 0.49 0.46 0.47 0.47 0.49 0.57 0.65 0.65 0.64 0.70 0.81 0.91 0.94 0.84 0.66 0.45 0.34 0.32 0.32 0.31 0.31 0.33 0.32 0.30 0.31 0.35 0.37 0.37 0.39", "r²SCAN, half a hole": "0.00 0.00 0.01 0.03 0.07 0.15 0.28 0.48 0.72 0.89 0.86 0.70 0.58 0.54 0.52 0.51 0.55 0.64 0.67 0.63 0.64 0.75 0.92 1.12 1.21 1.12 0.82 0.57 0.47 0.44 0.40 0.40 0.41 0.39 0.36 0.36 0.38 0.41 0.41 0.42 0.43", "LAK, whole hole": "0.00 0.00 0.00 0.01 0.03 0.10 0.28 0.53 0.75 0.82 0.71 0.56 0.47 0.44 0.46 0.46 0.49 0.56 0.62 0.62 0.62 0.69 0.78 0.88 0.91 0.80 0.62 0.43 0.33 0.32 0.31 0.30 0.31 0.32 0.31 0.30 0.31 0.35 0.36 0.36 0.38"}, "peaks_in_eV_(and_Mb)": {"r²SCAN, whole hole": "532.5 (0.86), 539.8 (0.95)", "r²SCAN, half a hole": "532.7 (0.91), 536.9 (0.67), 540.0 (1.21)", "LAK, whole hole": "532.4 (0.83), 539.8 (0.92)"}, "edge_eV": {"r²SCAN, whole hole": 531.06, "r²SCAN, half a hole": 530.89, "LAK, whole hole": 530.94}, "mean_energy_eV": {"r²SCAN, whole hole": 538.49, "r²SCAN, half a hole": 538.64, "LAK, whole hole": 538.45}}, "absorption_with_the_defect": {"cross-section_in_Mb_at_every_0.5_eV_from_528_eV": {"r²SCAN, whole hole": "0.00 0.00 0.00 0.00 0.00 0.00 0.00 0.00 0.03 0.08 0.18 0.39 0.76 1.03 0.98 0.85 0.85 0.83 0.75 0.70 0.72 0.94 1.14 1.09 0.90 0.70 0.70 0.74 0.70 0.58 0.45 0.36 0.29 0.27 0.31 0.35 0.37 0.37 0.37 0.37 0.38", "r²SCAN, half a hole": "0.00 0.00 0.00 0.00 0.00 0.00 0.00 0.01 0.04 0.09 0.17 0.33 0.57 0.79 0.80 0.68 0.67 0.72 0.70 0.63 0.68 0.89 1.14 1.35 1.24 1.02 0.99 1.06 1.04 0.83 0.63 0.45 0.35 0.36 0.40 0.43 0.44 0.45 0.43 0.43 0.45", "LAK, whole hole": "0.00 0.00 0.00 0.00 0.00 0.00 0.00 0.01 0.03 0.09 0.18 0.40 0.76 1.03 0.99 0.85 0.84 0.81 0.73 0.70 0.71 0.90 1.10 1.02 0.83 0.66 0.64 0.70 0.69 0.60 0.47 0.38 0.31 0.27 0.30 0.35 0.36 0.36 0.36 0.37 0.37"}, "peaks_in_eV_(and_Mb)": {"r²SCAN, whole hole": "534.6 (1.05), 539.1 (1.15), 541.5 (0.74)", "r²SCAN, half a hole": "534.7 (0.82), 536.6 (0.73), 539.6 (1.35), 541.7 (1.08)", "LAK, whole hole": "534.6 (1.05), 539.1 (1.10), 541.6 (0.70)"}, "edge_eV": {"r²SCAN, whole hole": 533.21, "r²SCAN, half a hole": 533.28, "LAK, whole hole": 533.2}, "mean_energy_eV": {"r²SCAN, whole hole": 539.31, "r²SCAN, half a hole": 539.96, "LAK, whole hole": 539.29}}, "change_from_the_perfect_film_eV": {"edge": {"r²SCAN, whole hole": 2.16, "r²SCAN, half a hole": 2.38, "LAK, whole hole": 2.27}, "mean energy": {"r²SCAN, whole hole": 0.82, "r²SCAN, half a hole": 1.32, "LAK, whole hole": 0.84}}, "run_times": ["r²SCAN ground state, with core levels and field gradients, in VASP, 2 runs (174 to 175 atoms): 574 to 658 s each on 16 vCPUs (AMD EPYC, Intel Xeon).", "r²SCAN single point with a core hole, and its absorption at that density, in VASP, 2 runs (174 to 175 atoms): 1,478 to 2,388 s each on 16 vCPUs (AMD EPYC).", "r²SCAN single point with half a core hole, and its absorption at that density, in VASP, 2 runs (174 to 175 atoms): 2,261 to 3,231 s each on 16 vCPUs (AMD EPYC).", "LAK single point with a core hole, and its absorption at that density, in VASP, 2 runs (174 to 175 atoms): 1,559 to 1,586 s each on 16 vCPUs (AMD EPYC, Intel Xeon).", "LAK ground state, with core levels and field gradients, in VASP, 2 runs (174 to 175 atoms): 831 to 883 s each on 16 vCPUs (AMD EPYC)."]}